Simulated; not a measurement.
{"formula": "LaYIr2Ga2", "space_group": "P-3m1", "property": "Bader charges", "method": {"name": "r²SCAN, with Bader's analysis of the density", "program": "our DFT code", "known_error": "In our tests on over 100 crystals, our DFT code's and VASP's mean charges of an element differed by 0.01 e in the median, and by about 0.3 e at most, in perchlorates, where our DFT code's match a calculation with all the electrons."}, "notes": ["A Bader charge is not an oxidation state: in a salt it's usually smaller, and in an alloy it also counts how the atoms share the space.", "Our own script averages the atoms' charges, and gives any maximum of the density on a bond between two like atoms of a non-metal or metalloid to those atoms.", "Electrons between the atoms, as in an electride, count as an atom's unless the density has a maximum there.", "The values leave out spin–orbit coupling."], "structure": {"cell": {"a": 4.345, "c": 7.684}, "sites": [["La", "1a", 0, 0, 0], ["Y", "1b", 0, 0, 0.5], ["Ir", "2d", "1/3", "2/3", 0.2714], ["Ga", "2d", "1/3", "2/3", 0.7247]], "relaxed_in": "r²SCAN", "starting_structure": "a calculated one from the Alexandria database"}, "values": {"mean_charges_e": {"La": 1.59, "Y": 1.74, "Ir": -1.7, "Ga": 0.03}, "mean_basin_volumes_Å3": {"La": 21.7, "Y": 14.4, "Ir": 28.0, "Ga": 16.8}}, "ground_state": {"method": "r²SCAN", "program": "our DFT code", "energy_above_hull_meV_per_atom": 38, "magnetic_order": "none"}, "run_times": {"this_property": ["Our DFT code, r²SCAN single point with Bader charges (6 atoms, 972 k-points): 33 s on 4 vCPUs (Intel Xeon)."]}}